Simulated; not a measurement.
{"formula": "Ca8Al3", "space_group": "P-1", "property": "relaxed structure and formation energy", "method": {"name": "r²SCAN", "program": "dft", "known_error": "On alloys and other crystals with few anions or none in our tests, it missed measured formation enthalpies by 0.05 eV per atom and volumes by 1.5% on average. Its competing phases and elements may have used one too. Put on one zero, their energies agreed within 0.13 meV per atom in nine of ten, but about one magnetic run in fifty ended in another state."}, "notes": ["A learned potential took the relaxation's first steps, and DFT finished it. No distortion of lower symmetry was looked for, except any that an order of spins or orbitals brings, so the crystal may be unstable against one.", "The hull is built from a list of measured and predicted phases of these elements, in the same method. Most of those were relaxed by a learned potential and then loosely by DFT, which in a few left the potential's cell as it was.", "The states at the Fermi level are averaged over about 0.1 eV.", "A label such as Ca1 counts that element's sites, in the structure's order.", "No start had opposed spins.", "The formation energy is relative to fcc Ca and fcc Al.", "Our list of phases has no other structure of this formula, so none was compared."], "caution": "Some of these results are doubtful; see the notes after them.", "values": {"formation_energy_eV_per_atom": -0.185, "energy_above_hull_meV_per_atom": 0, "cohesive_energy_eV_per_atom": 2.68, "band_gap_eV": 0.0, "states_at_fermi_level_per_eV_per_atom": 0.34, "unenhanced_sommerfeld_coefficient_mJ_per_K2_per_mol_of_atoms": 0.8, "density_g_per_cm3": 1.89, "volume_Å3_per_atom": 32.11, "magnetic_order": "ferromagnetic", "kind_of_order_is_decided_in_this_method": false, "net_moment_μB_per_formula_unit": 0.51, "dimensions_of_bonding": 3, "is_polar": false, "nearest_neighbours_Å": {"Ca–Al": 3.14}, "neighbours": {"Ca1 and Ca7": "4 Al at 3.14 to 3.59 Å and 8 Ca at 3.42 to 3.96 Å", "Ca2": "3 Al (1 at 3.25, 1 at 3.27 and 1 at 3.37 Å) and 10 Ca at 3.42 to 4.23 Å", "Ca3": "4 Al at 3.20 to 3.66 Å and 9 Ca at 3.52 to 4.09 Å", "Ca4 and Ca6": "4 Al at 3.17 to 3.61 Å and 8 Ca at 3.43 to 4.03 Å", "Ca5": "3 Al (1 at 3.24, 1 at 3.26 and 1 at 3.40 Å) and 9 Ca at 3.43 to 4.08 Å", "Ca8": "4 Al at 3.32 to 4.07 Å and 11 Ca at 3.63 to 4.18 Å", "Al1": "10 Ca at 3.37 to 3.53 Å", "Al2": "8 Ca at 3.17 to 3.26 Å [cube]", "Al3 and Al4": "10 Ca at 3.14 to 3.66 Å"}, "lowest_mixture_of_other_formulas": [{"formula": "Ca28Al11", "space_group": "Imm2", "share_of_atoms": 0.967, "formation_energy_eV_per_atom": -0.18, "structure_is_by_analogy": true}, {"formula": "Ca", "share_of_atoms": 0.033}], "energy_above_that_mixture_meV_per_atom": -11}, "structure": {"cell": {"a": 9.463, "b": 9.54, "c": 9.608, "alpha": 99.04, "beta": 100.94, "gamma": 119.75}, "sites": [["Ca", "2i", 0.033, 0.702, 0.1494], ["Ca", "2i", 0.0439, 0.7102, 0.7969], ["Ca", "2i", 0.1677, 0.122, 0.3901], ["Ca", "2i", 0.2018, 0.4974, 0.6107], ["Ca", "2i", 0.2742, 0.152, 0.8004], ["Ca", "2i", 0.3793, 0.4006, 0.149], ["Ca", "2i", 0.4206, 0.7687, 0.3937], ["Ca", "2i", 0.4622, 0.0612, 0.1707], ["Al", "1a", 0, 0, 0], ["Al", "1h", 0.5, 0.5, 0.5], ["Al", "2i", 0.1762, 0.8403, 0.5262], ["Al", "2i", 0.3267, 0.6623, 0.9998]], "relaxed_in": "r²SCAN", "before_relaxation": {"source": "a calculated one from the Materials Project", "space_group": "P-1", "cell": {"a": 9.471, "b": 9.554, "c": 9.624, "alpha": 99.08, "beta": 100.97, "gamma": 119.7}, "sites": [["Ca", "2i", 0.0319, 0.701, 0.15], ["Ca", "2i", 0.0458, 0.7122, 0.7982], ["Ca", "2i", 0.1675, 0.1224, 0.3906], ["Ca", "2i", 0.202, 0.4985, 0.6097], ["Ca", "2i", 0.2747, 0.1527, 0.8002], ["Ca", "2i", 0.3791, 0.4012, 0.1495], ["Ca", "2i", 0.4207, 0.7693, 0.3938], ["Ca", "2i", 0.4597, 0.061, 0.1696], ["Al", "1a", 0, 0, 0], ["Al", "1h", 0.5, 0.5, 0.5], ["Al", "2i", 0.176, 0.8407, 0.5265], ["Al", "2i", 0.3271, 0.6629, 0.9997]]}}, "notes_on_the_results": {"notes": ["The relaxed crystal is itself among the listed phases, one from the Materials Project, and the Materials Project or the COD lists a sample in its space group.", "DFT often gives a metal weak moments that the real one lacks, so this one's may not be real."]}, "run_times": {"relaxation_and_ground_state": ["The learned potential PET-MAD, first guess at the structure, which DFT may not use (22 atoms): 15 s on 4 vCPUs (AMD EPYC).", "r²SCAN single point, 6 runs (22 atoms): from 9 s (4×4×4 k-mesh, light settings) to 2.7 min (150 k-points, spin-polarised) on 16 vCPUs, summing to 6.2 min.", "r²SCAN relaxation (22 atoms, 4×4×4 k-mesh, spin-polarised, 4 steps): 1.7 min on 16 vCPUs (AMD EPYC).", "r²SCAN single point with band energies (22 atoms, 150 k-points, bands at 202 k-points, spin-polarised): 3.3 min on 16 vCPUs (AMD EPYC).", "Together these used 3.0 vCPU-hours."]}}